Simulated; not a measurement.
{"formula": "SrScBS4", "space_group": "P2_1/m", "property": "effective masses", "method": {"name": "r²SCAN without spin–orbit coupling or phonons, as the bare bands' conductivity masses, averaged over each edge's carriers at 300 K", "program": "The DFT code and BoltzTraP2 26.3.1", "known_error": "In our tests against HSE06 with spin–orbit coupling, r²SCAN's mean masses were 8% off for the electrons of 12 semiconductors and 13% off for the holes of nine, which were mostly too light."}, "notes": ["A carrier's mass is the harmonic mean over directions.", "The distance to the next band is the least at one k-point, among the states within 0.1 eV of the edge.", "Coordinates of k are in the reciprocal axes of the conventional cell.", "The remaining notes are on the crystal's structure and ground state.", "The gap in r²SCAN is typically 20 to 30% too narrow, by our tests."], "values": {"electron_mass_mₑ": 1.1, "electron_masses_by_direction_mₑ": {"along b": 0.8, "at 17° from c": 0.9, "at 17° from the normal to the bc plane": 2.7}, "electron_density_of_states_mass_mₑ": 1.4, "effective_density_of_conduction_states_at_300_K_per_cm3": 4.3e+19, "conduction_bottom_at": "zone-boundary point k = (0.5, 0, 0)", "distance_to_the_next_conduction_band_eV": 0.49, "hole_mass_mₑ": 0.78, "hole_masses_by_direction_mₑ": {"along b": 0.32, "at 10° from the normal to the ab plane": 1.9, "at 10° from a": 4.1}, "hole_density_of_states_mass_mₑ": 1.2, "effective_density_of_valence_states_at_300_K_per_cm3": 3.4e+19, "valence_top_at": "Γ", "distance_to_the_next_valence_band_eV": 0.67}, "structure": {"cell": {"a": 5.992, "b": 6.264, "c": 7.788, "beta": 107.39}, "sites": [["Sr", "2e", 0.2315, 0.25, 0.433], ["Sc", "2e", 0.269, 0.25, 0.9464], ["B", "2e", 0.7216, 0.25, 0.8228], ["S", "2e", 0.9111, 0.25, 0.6576], ["S", "2e", 0.9194, 0.25, 0.0668], ["S", "4f", 0.4873, 0.509, 0.2194]], "relaxed_in": "r²SCAN", "starting_structure": "a calculated one from the Alexandria database"}, "ground_state": {"method": "r²SCAN", "program": "dft", "energy_above_hull_meV_per_atom": 81, "magnetic_order": "none"}, "run_times": {"this_property": ["r²SCAN single point with band energies, 6 runs (14 atoms, 36 k-points): from 7 s (bands at 204 k-points) to 13 s (bands at 320 k-points) on 16 vCPUs (AMD EPYC), summing to 60 s.", "BoltzTraP2, band interpolation and Boltzmann transport (14 atoms, 3 bands, 708 irreducible k-points): 35 s on 4 vCPUs (AMD EPYC).", "Together these used 18 vCPU-minutes."]}}